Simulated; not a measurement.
{"formula": "K4Cu3PdF12", "space_group": "Im-3m", "property": "magnetic ground state among collinear orders", "method": {"name": "r²SCAN", "program": "dft", "known_error": "On oxides and halides that come out as metals without a U in our tests, it told rightly whether a magnet has a net moment or is an antiferromagnet in 25 of 44, and gave moments to 32 of 38 that have no magnetic order. Its competing phases and elements may have used any of our builds. Put on one zero, their energies agreed within 0.13 meV per atom in nine of ten, but about one magnetic run in fifty ended in another state."}, "notes": ["The moments are spins alone, and a site's is that within a sphere whose radius is about 0.4 of its atom's shortest bond.", "A label such as F1 counts that element's sites, in the structure's order.", "Without a U, r²SCAN can turn an insulating oxide or halide with moments into a metal.", "r²SCAN can give a metal moments that are too large, or that the real one lacks, and can choose the wrong order."], "caution": "Some of these results are doubtful; see the notes after them.", "structure": {"cell": {"a": 8.142}, "sites": [["K", "8c", 0.25, 0.25, 0.25], ["Cu", "6b", 0, 0.5, 0.5], ["Pd", "2a", 0, 0, 0], ["F", "12d", 0.25, 0, 0.5], ["F", "12e", 0.2611, 0, 0]], "relaxed_in": "r²SCAN", "starting_structure": "a calculated one from the Alexandria database"}, "values": {"magnetic_order": "ferrimagnetic", "kind_of_order_is_decided_in_this_method": true, "net_moment_μB_per_formula_unit": 1.0, "magnetisation_T": 0.043, "site_moments_μB": {"Cu": 0.7, "Pd": -1.22, "F1": 0.06}, "spin_polarisation_at_fermi_level_percent": -100, "whole_band_gap_of_the_insulating_spin_eV": 1.32, "list_of_orders": [{"order": "the ground state's order (spins opposed in none of the Cu–Cu pairs at 4.07 Å and all of the Cu–Pd pairs at 4.07 Å)", "energy_meV_per_magnetic_atom": 0}, {"order": "spins opposed in all of the Cu–Cu pairs at 4.07 Å and all of the Cu–Pd pairs at 4.07 Å", "energy_meV_per_magnetic_atom": 64}, {"order": "spins opposed in 1/3 of the Cu–Cu pairs at 4.07 Å and 1/3 of the Cu–Pd pairs at 4.07 Å", "energy_meV_per_magnetic_atom": 94}]}, "ground_state": {"method": "r²SCAN", "program": "dft", "energy_above_hull_meV_per_atom": 17}, "notes_on_the_results": {"notes": ["By their coarse meshes of k-points, the list's energies can be several meV off.", "The polarisation is averaged over about 0.1 eV, and is negative since it favours the minority spin.", "Spins are opposed in all of the Cu–Pd pairs at 4.07 Å and in none of the Cu–Cu pairs at 5.76 Å. The pairs that F bridges at over 140° are Cu–F–Cu at 4.07 Å (180°), all parallel; and Cu–F–Pd at 4.07 Å (180°), all opposed.", "This is the lowest state found from eight collinear starts. The list's distances and energies, per Cu or Pd atom, are from rougher runs with fewer k-points, on the structure relaxed from parallel spins. Some spins of a parallel start turned over by themselves, so there is no relaxed parallel state to compare with. The list leaves out further states, from +111 up.", "It is a half-metal, with its gap in the majority spin."]}}